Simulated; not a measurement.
{"formula": "TbPdAs", "space_group": "Pnma", "property": "Seebeck coefficient against doping and temperature", "of": {"carriers": "electrons"}, "method": {"name": "Boltzmann equation at a constant relaxation time, on r²SCAN's bands with spin–orbit coupling", "program": "VASP 6.6.1 and BoltzTraP2 26.3.1", "known_error": "In our tests on six undoped semimetals at 300 K, it had the wrong sign in four, and missed the measured coefficients by 9 to 177 μV/K. In later tests with our DFT code on ScAs and WSi₂, whose bands overlap by over 1 eV, it had the right signs, and missed their small coefficients by up to 7 μV/K. In our tests on 18 doped crystals with gaps under 1 eV in r²SCAN, it missed 76 measured coefficients by 24 μV/K in the median, and nine in ten by under 100."}, "notes": ["The bands are VASP's, with its own PAW files, since our DFT code can't give spin–orbit coupling with the PAW files that we made to hold 4f in the core. So their gap without the coupling can differ from the ground state's.", "BoltzTraP2 interpolated the bands from 561 k-points that symmetry leaves distinct, and misses further points near the edges by about 1 meV.", "Each mass is that of one parabolic band with as many electrons and the same conductivity or Seebeck coefficient. Those are of the electrons alone, and count the undoped crystal's own among them.", "The values without an axis are for grains of all orientations side by side.", "While one sign of carrier conducts, the coefficient depends on how the relaxation time changes with energy, and not on its length. The second set of values has scattering in proportion to the density of states, which in doped crystals missed measurements by more, nearly always falling short, and sometimes had the wrong sign. Among undoped semimetals it had the measured sign in CoSi, NbP, NbAs, TaAs and ScAs, but on r²SCAN's bands not in Fe₂VAl.", "Doping only moves the Fermi level in the static crystal's bands, which is crude at 10²¹ per cm³. Phonon drag and polarons are left out, and whether the crystal can be so doped or so heated isn't calculated.", "The remaining notes are on the crystal's structure and ground state.", "Tb is calculated as trivalent, with its 4f electrons held in the core, so their moment and levels are left out. Its PAW file is pslibrary's, regenerated with an added f projector that was set by agreement with VASP."], "caution": "Some of these results are doubtful; see the notes after them.", "structure": {"cell": {"a": 7.083, "b": 4.133, "c": 7.91}, "sites": [["Tb", "4c", 0.0297, 0.25, 0.1936], ["Pd", "4c", 0.144, 0.25, 0.5631], ["As", "4c", 0.2488, 0.25, 0.8811]], "relaxed_in": "r²SCAN", "starting_structure": "a calculated one from the Materials Project"}, "values": {"net_doping_per_cm3": [1e+18, 1e+19, 1e+20, 1e+21], "seebeck_coefficient_microvolt_per_K": {"300 K": [-2, -65, -112, -48], "600 K": [-10, -26, -129, -87], "900 K": [-22, -29, -90, -116]}, "seebeck_coefficient_with_scattering_by_density_of_states_microvolt_per_K": {"300 K": [19, 17, 28, -20], "600 K": [32, 32, 31, -15], "900 K": [39, 39, 38, 3]}, "seebeck_coefficient_by_axis_microvolt_per_K": {"a": {"300 K": [58, -6, -162, -58], "600 K": [-28, -46, -166, -105], "900 K": [-63, -71, -137, -138]}, "b": {"300 K": [24, -39, -103, -43], "600 K": [25, 11, -98, -79], "900 K": [15, 10, -46, -102]}, "c": {"300 K": [-81, -125, -112, -49], "600 K": [-72, -89, -160, -89], "900 K": [-76, -83, -138, -121]}}, "conductivity_over_relaxation_time_1e18_per_ohm_m_s": {"300 K": [3.1, 3.4, 10, 52], "600 K": [7.5, 7.5, 10, 49], "900 K": [12, 12, 13, 44]}, "conductivity_over_relaxation_time_by_axis_1e18_per_ohm_m_s": {"a": {"300 K": [1.1, 0.95, 3.0, 25], "600 K": [2.6, 2.6, 3.6, 24], "900 K": [4.5, 4.5, 5.2, 22]}, "b": {"300 K": [5.6, 5.7, 15, 68], "600 K": [13, 13, 15, 63], "900 K": [21, 21, 21, 56]}, "c": {"300 K": [2.7, 3.5, 12, 64], "600 K": [6.7, 6.9, 11, 60], "900 K": [11, 11, 14, 54]}}, "undoped_seebeck_coefficient_microvolt_per_K": {"300 K": 5, "600 K": -8, "900 K": -22}, "undoped_seebeck_coefficient_with_scattering_by_density_of_states_microvolt_per_K": {"300 K": 19, "600 K": 32, "900 K": 39}, "undoped_seebeck_coefficient_by_axis_microvolt_per_K": {"a": {"300 K": 63, "600 K": -27, "900 K": -62}, "b": {"300 K": 31, "600 K": 26, "900 K": 16}, "c": {"300 K": -73, "600 K": -70, "900 K": -75}}, "undoped_conductivity_over_relaxation_time_1e18_per_ohm_m_s": {"300 K": 3.2, "600 K": 7.5, "900 K": 12}, "undoped_conductivity_over_relaxation_time_by_axis_1e18_per_ohm_m_s": {"a": {"300 K": 1.1, "600 K": 2.6, "900 K": 4.5}, "b": {"300 K": 5.7, "600 K": 13, "900 K": 21}, "c": {"300 K": 2.7, "600 K": 6.6, "900 K": 11}}, "undoped_carriers_of_each_sign_per_cm3": {"300 K": 7.5e+18, "600 K": 3.4e+19, "900 K": 8e+19}, "fermi_level_above_the_conduction_band_bottom_eV": {"300 K": [0.0, 0.02, 0.09, 0.25], "600 K": [-0.02, -0.01, 0.05, 0.23], "900 K": [-0.05, -0.04, 0.0, 0.2]}, "conductivity_mass_in_electron_masses": {"300 K": [0.16, 0.17, 0.28, 0.54], "600 K": [0.32, 0.33, 0.37, 0.58], "900 K": [0.46, 0.46, 0.48, 0.65]}, "seebeck_mass_in_electron_masses": {"300 K": [0.52, 0.56, 0.94, 1.6], "600 K": [1.0, 1.0, 1.2, 1.6], "900 K": [1.3, 1.3, 1.3, 1.5]}, "highest_power_factor_over_relaxation_time_1e10_W_per_m_K2_s": {"300 K": 15, "600 K": 41, "900 K": 60}, "doping_at_that_power_factor_per_cm3": {"300 K": 3e+20, "600 K": 6e+20, "900 K": 9e+20}, "seebeck_coefficient_at_that_power_factor_microvolt_per_K": {"300 K": -81, "600 K": -114, "900 K": -121}, "with_a_coefficient_of_at_least_100_microvolt_per_K": {"highest_power_factor_over_relaxation_time_1e10_W_per_m_K2_s": {"300 K": 14}, "doping_at_that_power_factor_per_cm3": {"300 K": 2e+20}, "seebeck_coefficient_at_that_power_factor_microvolt_per_K": {"300 K": -101}}, "overlap_of_these_bands_eV": 0.03}, "ground_state": {"method": "r²SCAN", "program": "our DFT code", "energy_above_hull_meV_per_atom": 0, "magnetic_order_without_4f_moments": "none"}, "notes_on_the_results": {"notes": ["The undoped crystal's own electrons and holes change the coefficient by 10 μV/K or more up to 10¹⁹ per cm³ at 300 K, up to 10²⁰ at 600 K and up to 10²⁰ at 900 K, and the second set's often at heavier doping and lower temperature too. Those values hang on the overlap, and on giving electrons and holes the same relaxation time. r²SCAN can close a real gap. In our DFT code and without spin–orbit coupling, HSE06 gives these bands no gap.", "The bands have an overlap of 0.03 eV, against an overlap of 0.07 eV without spin–orbit coupling. A narrow gap or an overlap can change much with the method, and these results with it. The 4f electrons of Tb are held in the core. That leaves out their moments, which would scatter the carriers, and their levels, which may lie in the gap and trap them.", "Within 0.3 eV of their bottom, the conduction bands have minima at a point near k = (0.1, 0, 0.21) (2 valleys), at the zone-boundary point k = (0, 0.5, 0.5) (one valley, shared by 2 bands, 0.08 eV higher) and at the zone-boundary point k = (0.5, 0, 0.5) (one valley, 0.20 eV higher). Here k is in the reciprocal axes of the conventional cell. Valleys with a barrier of under 15 meV between them count as one.", "If the real crystal has a gap, even HSE06 may leave it too narrow or closed, since the structure was relaxed without one, which can move the bonds that set it.", "The undoped values hang on the overlap, and the coefficient above all on the assumption that electrons and holes have the same relaxation time. At 600 and 900 K the two sets disagree even in its sign, so the bands alone don't settle it.", "The highest power factor is sought among the dopings of 10¹⁷ to 10²¹ per cm³ that give the coefficient the carriers' own sign, and leave the Fermi level within 0.5 eV of the overlap. At 300 K its coefficient is under 100 μV/K in size, so the carriers' own conduction of heat would leave a poor thermoelectric.", "The remaining notes are on the crystal's structure and ground state.", "The ground state's bands, in r²SCAN, touch or overlap only slightly, and that functional can close a real gap."]}, "run_times": {"this_property": ["VASP, r²SCAN single point, 2 runs (12 atoms): 2.0 min (24 k-points, light settings) and 5.3 min (90 k-points) on 4 vCPUs.", "VASP, r²SCAN single point with band energies (12 atoms, 90 k-points, bands at 499 k-points): 23 min on 16 vCPUs (AMD EPYC).", "VASP, r²SCAN+SOC single point with band energies, 5 runs (12 atoms, 90 k-points): from 29 min (bands at 40 k-points) to 81 min (bands at 186 k-points) on 16 vCPUs, summing to 4.7 h.", "BoltzTraP2, band interpolation and Boltzmann transport (12 atoms, 11 bands, 561 irreducible k-points): 17 s on 4 vCPUs (AMD EPYC).", "BoltzTraP2, band interpolation and search for valleys (12 atoms, 11 bands, 561 irreducible k-points): 15 s on 4 vCPUs (AMD EPYC).", "Together these used 81 vCPU-hours."]}}